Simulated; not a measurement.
{"formula": "BeTe", "space_group": "F-43m", "property": "the gap's shift by zero-point motion and by warming, and its slope", "method": {"name": "the gap with temperature, starting from the crystal as relaxed in r²SCAN", "program": "VASP 6.6.1; our DFT code; the learned potential PET-OMAD; the learned potential PET-MAD", "settings": {"functional": "r2SCAN"}, "run_in": "r²SCAN", "by_quantity": ["band gap: r²SCAN's gap plus its shift to 300 K, by r²SCAN's harmonic phonons, and in part a learned potential's expansion of a structure that it relaxed and DFT didn't", "slope of the gap with temperature, zero-point shift of the gap: r²SCAN's harmonic phonons, and in part a learned potential's expansion of a structure that it relaxed and DFT didn't"], "in_general": "Second-order perturbation theory (Allen, Heine and Cardona, non-adiabatic) shifts the ground state's band edges by PBEsol's or r²SCAN's harmonic phonons, corrected for long polar waves. Thermal expansion comes from a learned potential, which relaxes the crystal itself, and its effect from the ground state's method. Anharmonicity, spin–orbit coupling and excitons are omitted. PBE's zero-point shifts mostly lie within 25% of measured ones (Miglio and others, 2020), and slopes are usually too gentle. A run that names no functional takes r²SCAN where the tool allows that for the crystal, and otherwise PBEsol. In our tests on 15 crystals, r²SCAN's zero-point shifts were 40% over measured ones at the median. PBEsol's shifts are ABINIT's or Quantum ESPRESSO 7.5's, with our own pseudopotentials. r²SCAN's are VASP's, from displaced supercells. Our scripts join the sums and work out α, the expansion, supercells' force constants and, outside ABINIT, the longest waves."}, "values": {"zero-point_shift_of_the_gap_with_r²SCAN's_phonons_in_meV": -82, "shift_of_the_gap_at_300_K_from_the_static_crystal's_with_r²SCAN's_phonons_in_meV": -127, "change_of_the_gap_with_temperature_near_300_K_with_r²SCAN's_phonons_in_meV/K": -0.25, "change_of_the_gap_with_temperature_near_300_K_at_a_fixed_lattice_with_r²SCAN's_phonons_in_meV/K": -0.298, "zero-point_shift_of_the_gap_at_a_fixed_lattice_with_r²SCAN's_phonons_in_meV": -101, "shift_of_the_gap_at_300_K_at_a_fixed_lattice_with_r²SCAN's_phonons_in_meV": -154, "band_gap_at_300_K_with_r²SCAN's_phonons_in_eV": 2.25, "Fröhlich_coupling_α_of_the_more_strongly_coupled_carrier_with_r²SCAN's_phonons": 0.2}, "structure": {"cell": {"a": 5.658}, "sites": [["Be", "4a", 0, 0, 0], ["Te", "4c", 0.25, 0.25, 0.25]], "relaxed_in": "r²SCAN", "starting_structure": "a calculated one from the Materials Project"}, "notes_on_the_results": {"notes": ["The gap with temperature, by the non-adiabatic theory of Allen, Heine and Cardona in VASP, with r²SCAN's electrons and harmonic phonons in the ground state's own cell. Between the ground state's band edges this calculation has a gap of 2.37 eV.", "At a fixed lattice, zero-point motion moves the valence edge (at Γ) by +42 meV and the conduction edge (at X) by −59, and so the gap by −101. At 300 K these are +69, −85 and −154 meV.", "For comparison, the long-range field of polar phonons alone would bind a hole by 14 meV (α = 0.23, with ⟨√m⟩² = 0.47 electron masses), and an electron by 14 meV (α = 0.22, with ⟨√m⟩² = 0.43 electron masses). That is Fröhlich's αħω, with ε∞ = 6.9, ε₀ = 8.2 and a mean polar phonon of 62 meV. The Born charges and ε∞ are by perturbation theory in our DFT code, with r²SCAN.", "The phonons' mean energy is 35 meV. The atoms' root mean square displacements along one axis at 0 and 300 K are, in pm: Be 6.9 and 10.1; Te 3.6 and 8.4.", "The thermal expansion is by the quasi-harmonic approximation to first order, in the learned potential PET-OMAD, on a structure that the potential relaxed and DFT didn't. Put on the ground state's own cell, it changes the volume by +0.79% at 0 K and +1.11% at 300 K. In r²SCAN that moves the gap by +19 and +26 meV, with a slope of +0.049 meV/K near 300 K. A second learned potential, PET-MAD, gives its own expansion, likewise of a structure that it relaxed, by which the gap in r²SCAN moves by +21 and +31 meV, with a slope of +0.062 meV/K. Such potentials' expansions are typically 10 to 20% off measurement.", "In all, the gap lies −82 meV from the static crystal's at 0 K, and −127 meV at 300 K. Near 300 K it changes by −0.250 meV/K: −0.298 by vibrations and +0.049 by expansion. With r²SCAN's static gap of 2.37 eV, that leaves 2.25 eV at 300 K.", "The phonons were calculated in one supercell, of 54 atoms and with one wave vector for its electrons, and interpolated to a mesh of 28×28×28, with a correction for longer polar waves. Halving that mesh moves the shifts at 0 and 300 K by 3 and 1 meV, and the slope by 0.00 meV/K. The interpolation has the atoms' dipoles but not their quadrupoles, which overstates the piezoelectric coupling to sound, and can steepen the gap's fall by a few hundredths of a meV/K. Spin–orbit coupling is left out, which with Te can change an edge and its shift."], "on_the_method": {"caveats": ["A second learned potential, PET-MAD, gives its own expansion, likewise of a structure that it relaxed, by which the gap in r²SCAN moves by +21 and +31 meV, with a slope of +0.062 meV/K. Such potentials' expansions are typically 10 to 20% off measurement."]}}, "run_times": {"this_calculation": ["Our DFT code, r²SCAN single point, 8 runs (2 atoms): from 1 s (6×6×6 k-mesh) to 3 s (9×9×9 k-mesh) on 4 vCPUs, summing to 13 s.", "Our DFT code, r²SCAN DFPT permittivity and Born charges with their ground state (2 atoms, 6×6×6 k-mesh, 6×6×6 k-mesh for the field's response in a reduced basis): 14 s on 4 vCPUs (Intel Xeon 6975P-C).", "The learned potential PET-OMAD, relaxation, and quasi-harmonic phonons in supercells (2-atom unit cell): 33 s on 4 vCPUs (AMD EPYC).", "Our DFT code, r²SCAN single point with band energies, 7 runs (2 atoms, 6×6×6 k-mesh, bands at 33 k-points): 1 to 4 s each on 4 vCPUs, summing to 18 s.", "The learned potential PET-MAD, relaxation, and quasi-harmonic phonons in supercells (2-atom unit cell): 22 s on 4 vCPUs (Intel Xeon)."]}}